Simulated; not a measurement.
{"formula": "Ca2Ir3PtGa4", "space_group": "P-4m2", "property": "relaxed structure and formation energy", "method": {"name": "r²SCAN", "program": "our DFT code", "known_error": "On alloys and other crystals with few anions or none in our tests, it missed measured formation enthalpies by 0.05 eV per atom and volumes by 1.5% on average. Its competing phases and elements may have used any of our builds. Put on one zero, their energies agreed within 0.13 meV per atom in nine of ten, but about one magnetic run in fifty ended in another state."}, "notes": ["A learned potential took the relaxation's first steps, and DFT finished it. No distortion of lower symmetry was looked for, except any that an order of spins or orbitals brings, so the crystal may be unstable against one.", "The values with spin–orbit coupling rest on a further run, with no atom moved. All the others leave it out. In our tests on six compounds, our DFT code and VASP differed by 0.01 eV per atom on average in the coupling's effect on the formation energy.", "The hull is built from a list of measured and predicted phases of these elements, in the same method. Most of those were relaxed by a learned potential and then loosely by DFT, which in a few left the potential's cell as it was.", "In our tests the cohesive energies of 22 transition metals missed by 0.4 eV per atom on average, and a compound carries its elements' errors in proportion.", "The states at the Fermi level are averaged over about 0.1 eV.", "A label such as Ir1 counts that element's sites, in the structure's order.", "The formation energy is relative to fcc Ca, fcc Ir, fcc Pt and α-Ga.", "Our list of phases has no other structure of this formula, so none was compared."], "structure": {"cell": {"a": 4.201, "c": 10.316}, "sites": [["Ca", "2g", 0, 0.5, 0.2467], ["Ir", "1a", 0, 0, 0], ["Ir", "2g", 0, 0.5, 0.6313], ["Pt", "1b", 0.5, 0.5, 0], ["Ga", "1c", 0.5, 0.5, 0.5], ["Ga", "1d", 0, 0, 0.5], ["Ga", "2g", 0, 0.5, 0.869]], "relaxed_in": "r²SCAN", "before_relaxation": {"source": "a calculated one from the Alexandria database", "space_group": "P-4m2", "cell": {"a": 4.214, "c": 10.534}, "sites": [["Ca", "2g", 0, 0.5, 0.2457], ["Ir", "1a", 0, 0, 0], ["Ir", "2g", 0, 0.5, 0.6329], ["Pt", "1b", 0.5, 0.5, 0], ["Ga", "1c", 0.5, 0.5, 0.5], ["Ga", "1d", 0, 0, 0.5], ["Ga", "2g", 0, 0.5, 0.8681]]}}, "values": {"formation_energy_eV_per_atom": -0.742, "energy_above_hull_meV_per_atom": 3, "cohesive_energy_eV_per_atom": 5.0, "band_gap_eV": 0.0, "states_at_fermi_level_per_eV_per_atom": 0.35, "unenhanced_sommerfeld_coefficient_mJ_per_K2_per_mol_of_atoms": 0.83, "density_g_per_cm3": 10.32, "volume_Å3_per_atom": 18.2, "magnetic_order": "none", "formation_energy_with_spin_orbit_eV_per_atom": -0.716, "band_gap_with_spin_orbit_eV": 0.0, "states_at_fermi_level_with_spin_orbit_per_eV_per_atom": 0.36, "dimensions_of_bonding": 3, "is_polar": false, "nearest_neighbours_Å": {"Ir–Ga": 2.45, "Pt–Ga": 2.5, "Ca–Ga": 3.2}, "neighbours": {"Ca": "8 Ga (4 at 3.20 and 4 at 3.35 Å), 6 Ir (4 at 3.23 and 2 at 3.30 Å) and 2 Pt at 3.30 Å", "Ir1": "4 Ga at 2.50 Å, 4 Pt at 2.97 Å and 4 Ca at 3.30 Å [distorted cuboctahedron]", "Ir2": "5 Ga (1 at 2.45 and 4 at 2.50 Å) and 4 Ca at 3.23 Å", "Pt": "4 Ga at 2.50 Å, 4 Ir at 2.97 Å and 4 Ca at 3.30 Å [distorted cuboctahedron]", "Ga1 and Ga2": "4 Ir at 2.50 Å, 4 Ga at 2.97 Å and 4 Ca at 3.35 Å [distorted cuboctahedron]", "Ga3": "3 Ir (1 at 2.45 and 2 at 2.50 Å), 2 Pt at 2.50 Å and 4 Ca at 3.20 Å"}, "lowest_mixture_of_other_formulas": [{"formula": "CaIr2Ga2", "space_group": "P4/nmm", "share_of_atoms": 0.5, "formation_energy_eV_per_atom": -0.661, "structure_is_from": "OQMD"}, {"formula": "CaIrPtGa2", "space_group": "P4/nmm", "share_of_atoms": 0.5, "formation_energy_eV_per_atom": -0.83, "structure_is_from": "OQMD"}], "energy_above_that_mixture_meV_per_atom": 3}, "notes_on_the_results": {"notes": ["The relaxed crystal is itself among the listed phases, one from Alexandria.", "No lower state came from starting with parallel spins."]}, "run_times": {"relaxation_and_ground_state": ["The learned potential PET-MAD, first guess at the structure, which DFT may not use (10 atoms): 17 s on 4 vCPUs (Intel Xeon).", "Our DFT code, r²SCAN single point, 5 runs (10 atoms): from 12 s (196 k-points, light settings) to 30 s (486 k-points) on 4 vCPUs (AMD EPYC), summing to 1.7 min.", "Our DFT code, r²SCAN relaxation (10 atoms, 200 k-points, 5 steps): 32 s on 4 vCPUs (AMD EPYC).", "Our DFT code, r²SCAN single point with band energies (10 atoms, 256 k-points, bands at 126 k-points): 16 s on 16 vCPUs (AMD EPYC).", "Our DFT code, r²SCAN single point with density of states (10 atoms, 147 k-points, 1,176-point k-mesh for the density of states): 32 s on 4 vCPUs (AMD EPYC).", "Our DFT code, r²SCAN+SOC single point with density of states (10 atoms, 147 k-points, 1,176-point k-mesh for the density of states): 32 s on 16 vCPUs (AMD EPYC).", "Together these used 25 vCPU-minutes."]}}